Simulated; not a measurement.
{"material": "amorphous Ta₀.₇Lu₀.₃O₂.₂ on GaN", "family": "amorphous insulators on GaN and silicon carbide", "design": {"channel": "GaN", "host": "Ta", "guest": "Lu", "share": 0.3, "nitrogen": 0}, "what": "one periodic stack of amorphous Ta₀.₇Lu₀.₃O₂.₂ and GaN(0001), with two interfaces", "formula": "Ga120Lu9Ta21H18N120O75", "method": "Quenched from the melt with the learned potential PET-MAD, and partly relaxed in r²SCAN with the channel's inner planes held. The barriers use this stack's line-up, HSE06 edges for the channel, and dielectric-dependent PBE0 edges for the vibrating glass. The channel is two mirrored halves, whose backs are capped with hydrogen and face each other across a gap.", "check_against_measurements": {"summary": "Barriers for holes were compared with 18 photoemission values from three groups, mostly of simple oxides on GaN. A change of insulator within one group's values was 0.63 eV off, against 1.03 eV for predicting no change, but among the metal oxides alone it was hardly better than predicting no change. Barriers for electrons failed the same check (1.6 eV off, no better than no change), and oxynitrides, the interface's own dipole and the other properties are unchecked.", "properties": {"barrier for holes": {"bar": "missed, with an error in a change of 0.63 eV, where 0.5 was allowed and predicting no change gives 1.03", "least_change_taken_as_resolved": "0.65 eV"}}, "failed": {"barrier for electrons": "an error in a change of 1.63 eV, against a bar of 0.50 and 1.60 for predicting no change"}}, "known_limit": "Against 12 measured cases on GaN and SiC, ten of this method's conduction edges were within about 0.8 eV, as often high as low. MgO's was about 3 eV too low, and that of an oxide of Al and Ti 1.5 eV too high. So a change in the barrier for electrons between insulators was no better than predicting none.", "caveats": ["By our own rule, a cell is partly crystallised if its cations' strongest Bragg peak is over half a perfect crystal's. Glassy ones have 0.15 to 0.4 of it, and some lie between.", "The hybrid's gaps of these glasses can miss those of real films by about 2 eV either way. Silica's is 9.9 eV against a measured 8.9 (Afanas'ev and Stesmans, 2000), and MgO's barriers on GaN are 2.3 eV for holes and 0.1 for electrons, against a measured 1.2 and 2.8 (Supardan and colleagues, 2019)."], "against_photoemission": "This very pair wasn't compared. In the check's Ta₂O₅ on GaN, the insulator's conduction edge over the channel's valence edge is 0.78 eV above one group's measured value, and the barrier for holes is 0.44 eV above one group's measured value. This design may miss by another amount.", "quench_ps": 13.8, "partly_crystallised": false, "strongest_bragg_peak_of_the_cations": 0.24, "barriers_ev": {"electrons": 1.333, "holes": 1.171}, "r2scan_gap_at_one_k_point_ev": 2.403, "largest_force_left_ev_angstrom": 0.02, "structure_from_learned_potential": {"lattice_angstrom": [[9.567, 5.524, 0.0], [-9.567, 5.524, 0.0], [0.0, 0.0, 43.947]], "sites_fractional": [["Ga", 0.0089, 0.5018, 0.6386], ["Ga", 0.164, 0.8275, 0.641], ["Ga", 0.0033, 0.0031, 0.6373], ["Ga", 0.1737, 0.3322, 0.6413], ["Ga", 0.3397, 0.6604, 0.639], ["Ga", 0.3318, 0.162, 0.639], ["Ga", 0.5037, 0.5, 0.6373], ["Ga", 0.6717, 0.8341, 0.6379], ["Ga", 0.5004, 0.9971, 0.6405], ["Ga", 0.6672, 0.3307, 0.6377], ["Ga", 0.8372, 0.6724, 0.6355], ["Ga", 0.8359, 0.1698, 0.6354], ["N", 0.1735, 0.667, 0.6246], ["N", 0.3328, 0.9946, 0.6256], ["N", 0.1702, 0.1685, 0.6236], ["N", 0.3343, 0.4948, 0.6231], ["N", 0.5025, 0.8321, 0.625], ["N", 0.5001, 0.329, 0.6244], ["N", 0.6683, 0.6678, 0.6227], ["N", 0.8364, 0.0019, 0.6228], ["N", 0.665, 0.1626, 0.6234], ["N", 0.8383, 0.5017, 0.6248], ["N", 0.0081, 0.8392, 0.6228], ["N", 0.0076, 0.3348, 0.6244], ["Ga", 0.168, 0.6673, 0.58], ["Ga", 0.3329, 0.9987, 0.5805], ["Ga", 0.1674, 0.1677, 0.5795], ["Ga", 0.3326, 0.4989, 0.5794], ["Ga", 0.5, 0.8332, 0.5801], ["Ga", 0.4994, 0.3323, 0.5796], ["Ga", 0.6664, 0.667, 0.5788], ["Ga", 0.8339, 0.9998, 0.5788], ["Ga", 0.6655, 0.1653, 0.5791], ["Ga", 0.8343, 0.5001, 0.5796], ["Ga", 0.0024, 0.8351, 0.579], ["Ga", 0.0025, 0.3341, 0.5796], ["N", 0.0, 0.5, 0.5648], ["N", 0.1667, 0.8333, 0.5648], ["N", 0.0, 0.0, 0.5648], ["N", 0.1667, 0.3333, 0.5648], ["N", 0.3333, 0.6667, 0.5648], ["N", 0.3333, 0.1667, 0.5648], ["N", 0.5, 0.5, 0.5648], ["N", 0.6667, 0.8333, 0.5648], ["N", 0.5, 0.0, 0.5648], ["N", 0.6667, 0.3333, 0.5648], ["N", 0.8333, 0.6667, 0.5648], ["N", 0.8333, 0.1667, 0.5648], ["Ga", 0.0, 0.5, 0.5202], ["Ga", 0.1667, 0.8333, 0.5202], ["Ga", 0.0, 0.0, 0.5202], ["Ga", 0.1667, 0.3333, 0.5202], ["Ga", 0.3333, 0.6667, 0.5202], ["Ga", 0.3333, 0.1667, 0.5202], ["Ga", 0.5, 0.5, 0.5202], ["Ga", 0.6667, 0.8333, 0.5202], ["Ga", 0.5, 0.0, 0.5202], ["Ga", 0.6667, 0.3333, 0.5202], ["Ga", 0.8333, 0.6667, 0.5202], ["Ga", 0.8333, 0.1667, 0.5202], ["N", 0.1667, 0.6667, 0.5057], ["N", 0.3333, 1.0, 0.5057], ["N", 0.1667, 0.1667, 0.5057], ["N", 0.3333, 0.5, 0.5057], ["N", 0.5, 0.8333, 0.5057], ["N", 0.5, 0.3333, 0.5057], ["N", 0.6667, 0.6667, 0.5057], ["N", 0.8333, 1.0, 0.5057], ["N", 0.6667, 0.1667, 0.5057], ["N", 0.8333, 0.5, 0.5057], ["N", 0.0, 0.8333, 0.5057], ["N", 1.0, 0.3333, 0.5057], ["Ga", 0.1667, 0.6667, 0.4611], ["Ga", 0.3333, 1.0, 0.4611], ["Ga", 0.1667, 0.1667, 0.4611], ["Ga", 0.3333, 0.5, 0.4611], ["Ga", 0.5, 0.8333, 0.4611], ["Ga", 0.5, 0.3333, 0.4611], ["Ga", 0.6667, 0.6667, 0.4611], ["Ga", 0.8333, 1.0, 0.4611], ["Ga", 0.6667, 0.1667, 0.4611], ["Ga", 0.8333, 0.5, 0.4611], ["Ga", 0.0, 0.8333, 0.4611], ["Ga", 1.0, 0.3333, 0.4611], ["N", 0.0, 0.5, 0.4466], ["N", 0.1667, 0.8333, 0.4466], ["N", 0.0, 0.0, 0.4466], ["N", 0.1667, 0.3333, 0.4466], ["N", 0.3333, 0.6667, 0.4466], ["N", 0.3333, 0.1667, 0.4466], ["N", 0.5, 0.5, 0.4466], ["N", 0.6667, 0.8333, 0.4466], ["N", 0.5, 0.0, 0.4466], ["N", 0.6667, 0.3333, 0.4466], ["N", 0.8333, 0.6667, 0.4466], ["N", 0.8333, 0.1667, 0.4466], ["Ga", 0.0, 0.5, 0.4021], ["Ga", 0.1667, 0.8333, 0.4021], ["Ga", 0.0, 0.0, 0.4021], ["Ga", 0.1667, 0.3333, 0.4021], ["Ga", 0.3333, 0.6667, 0.4021], ["Ga", 0.3333, 0.1667, 0.4021], ["Ga", 0.5, 0.5, 0.4021], ["Ga", 0.6667, 0.8333, 0.4021], ["Ga", 0.5, 0.0, 0.4021], ["Ga", 0.6667, 0.3333, 0.4021], ["Ga", 0.8333, 0.6667, 0.4021], ["Ga", 0.8333, 0.1667, 0.4021], ["N", 0.1667, 0.6667, 0.3875], ["N", 0.3333, 1.0, 0.3875], ["N", 0.1667, 0.1667, 0.3875], ["N", 0.3333, 0.5, 0.3875], ["N", 0.5, 0.8333, 0.3875], ["N", 0.5, 0.3333, 0.3875], ["N", 0.6667, 0.6667, 0.3875], ["N", 0.8333, 1.0, 0.3875], ["N", 0.6667, 0.1667, 0.3875], ["N", 0.8333, 0.5, 0.3875], ["N", 0.0, 0.8333, 0.3875], ["N", 1.0, 0.3333, 0.3875], ["H", 0.3333, 1.0, 0.3643], ["H", 0.1667, 0.1667, 0.3643], ["H", 0.3333, 0.5, 0.3643], ["H", 0.5, 0.8333, 0.3643], ["H", 0.6667, 0.6667, 0.3643], ["H", 0.6667, 0.1667, 0.3643], ["H", 0.8333, 0.5, 0.3643], ["H", 0.0, 0.8333, 0.3643], ["H", 1.0, 0.3333, 0.3643], ["Ga", 0.9986, 0.5015, 0.0016], ["Ga", 0.1677, 0.8389, 0.0036], ["Ga", 0.9981, 0.0036, 0.9997], ["Ga", 0.1628, 0.3348, 0.0001], ["Ga", 0.3306, 0.6728, 0.9982], ["Ga", 0.3319, 0.1728, 0.9997], ["Ga", 0.4992, 0.5057, 0.9991], ["Ga", 0.6652, 0.8414, 0.9965], ["Ga", 0.4973, 0.0051, 0.0012], ["Ga", 0.6658, 0.3361, 0.0012], ["Ga", 0.8247, 0.6656, 0.0018], ["Ga", 0.8328, 0.1727, 0.001], ["N", 0.1666, 0.6697, 0.0155], ["N", 0.3333, 0.0085, 0.0153], ["N", 0.1645, 0.1692, 0.0148], ["N", 0.3307, 0.5044, 0.0125], ["N", 0.4981, 0.8371, 0.0138], ["N", 0.4974, 0.3385, 0.0144], ["N", 0.6616, 0.6742, 0.0143], ["N", 0.8314, 0.0025, 0.0136], ["N", 0.6637, 0.169, 0.0153], ["N", 0.8318, 0.5015, 0.0159], ["N", 0.9961, 0.8355, 0.0142], ["N", 0.0001, 0.3364, 0.0157], ["Ga", 0.1673, 0.6664, 0.0595], ["Ga", 0.3342, 0.002, 0.0597], ["Ga", 0.1665, 0.1669, 0.059], ["Ga", 0.3332, 0.5009, 0.0582], ["Ga", 0.5002, 0.8334, 0.0584], ["Ga", 0.4995, 0.3341, 0.0589], ["Ga", 0.6654, 0.6681, 0.0587], ["Ga", 0.8325, 0.9995, 0.0584], ["Ga", 0.6664, 0.167, 0.0594], ["Ga", 0.8333, 0.4999, 0.0597], ["Ga", 0.9991, 0.8338, 0.0592], ["Ga", 0.0002, 0.3335, 0.0595], ["N", 0.0, 0.5, 0.0737], ["N", 0.1667, 0.8333, 0.0737], ["N", 0.0, 0.0, 0.0737], ["N", 0.1667, 0.3333, 0.0737], ["N", 0.3333, 0.6667, 0.0737], ["N", 0.3333, 0.1667, 0.0737], ["N", 0.5, 0.5, 0.0737], ["N", 0.6667, 0.8333, 0.0737], ["N", 0.5, 0.0, 0.0737], ["N", 0.6667, 0.3333, 0.0737], ["N", 0.8333, 0.6667, 0.0737], ["N", 0.8333, 0.1667, 0.0737], ["Ga", 0.0, 0.5, 0.1182], ["Ga", 0.1667, 0.8333, 0.1182], ["Ga", 0.0, 0.0, 0.1182], ["Ga", 0.1667, 0.3333, 0.1182], ["Ga", 0.3333, 0.6667, 0.1182], ["Ga", 0.3333, 0.1667, 0.1182], ["Ga", 0.5, 0.5, 0.1182], ["Ga", 0.6667, 0.8333, 0.1182], ["Ga", 0.5, 0.0, 0.1182], ["Ga", 0.6667, 0.3333, 0.1182], ["Ga", 0.8333, 0.6667, 0.1182], ["Ga", 0.8333, 0.1667, 0.1182], ["N", 0.1667, 0.6667, 0.1328], ["N", 0.3333, 1.0, 0.1328], ["N", 0.1667, 0.1667, 0.1328], ["N", 0.3333, 0.5, 0.1328], ["N", 0.5, 0.8333, 0.1328], ["N", 0.5, 0.3333, 0.1328], ["N", 0.6667, 0.6667, 0.1328], ["N", 0.8333, 1.0, 0.1328], ["N", 0.6667, 0.1667, 0.1328], ["N", 0.8333, 0.5, 0.1328], ["N", 0.0, 0.8333, 0.1328], ["N", 1.0, 0.3333, 0.1328], ["Ga", 0.1667, 0.6667, 0.1773], ["Ga", 0.3333, 1.0, 0.1773], ["Ga", 0.1667, 0.1667, 0.1773], ["Ga", 0.3333, 0.5, 0.1773], ["Ga", 0.5, 0.8333, 0.1773], ["Ga", 0.5, 0.3333, 0.1773], ["Ga", 0.6667, 0.6667, 0.1773], ["Ga", 0.8333, 1.0, 0.1773], ["Ga", 0.6667, 0.1667, 0.1773], ["Ga", 0.8333, 0.5, 0.1773], ["Ga", 0.0, 0.8333, 0.1773], ["Ga", 1.0, 0.3333, 0.1773], ["N", 0.0, 0.5, 0.1919], ["N", 0.1667, 0.8333, 0.1919], ["N", 0.0, 0.0, 0.1919], ["N", 0.1667, 0.3333, 0.1919], ["N", 0.3333, 0.6667, 0.1919], ["N", 0.3333, 0.1667, 0.1919], ["N", 0.5, 0.5, 0.1919], ["N", 0.6667, 0.8333, 0.1919], ["N", 0.5, 0.0, 0.1919], ["N", 0.6667, 0.3333, 0.1919], ["N", 0.8333, 0.6667, 0.1919], ["N", 0.8333, 0.1667, 0.1919], ["Ga", 0.0, 0.5, 0.2364], ["Ga", 0.1667, 0.8333, 0.2364], ["Ga", 0.0, 0.0, 0.2364], ["Ga", 0.1667, 0.3333, 0.2364], ["Ga", 0.3333, 0.6667, 0.2364], ["Ga", 0.3333, 0.1667, 0.2364], ["Ga", 0.5, 0.5, 0.2364], ["Ga", 0.6667, 0.8333, 0.2364], ["Ga", 0.5, 0.0, 0.2364], ["Ga", 0.6667, 0.3333, 0.2364], ["Ga", 0.8333, 0.6667, 0.2364], ["Ga", 0.8333, 0.1667, 0.2364], ["N", 0.1667, 0.6667, 0.251], ["N", 0.3333, 1.0, 0.251], ["N", 0.1667, 0.1667, 0.251], ["N", 0.3333, 0.5, 0.251], ["N", 0.5, 0.8333, 0.251], ["N", 0.5, 0.3333, 0.251], ["N", 0.6667, 0.6667, 0.251], ["N", 0.8333, 1.0, 0.251], ["N", 0.6667, 0.1667, 0.251], ["N", 0.8333, 0.5, 0.251], ["N", 0.0, 0.8333, 0.251], ["N", 1.0, 0.3333, 0.251], ["H", 0.3333, 1.0, 0.2742], ["H", 0.1667, 0.1667, 0.2742], ["H", 0.3333, 0.5, 0.2742], ["H", 0.5, 0.8333, 0.2742], ["H", 0.6667, 0.6667, 0.2742], ["H", 0.6667, 0.1667, 0.2742], ["H", 0.8333, 0.5, 0.2742], ["H", 0.0, 0.8333, 0.2742], ["H", 1.0, 0.3333, 0.2742], ["O", 0.7393, 0.6602, 0.8434], ["Ta", 0.8329, 0.0379, 0.7002], ["O", 0.1389, 0.293, 0.8999], ["O", 0.5119, 0.3503, 0.9051], ["O", 0.2807, 0.5398, 0.7348], ["O", 0.1456, 0.0685, 0.8978], ["O", 0.3122, 0.3156, 0.8465], ["Ta", 0.8412, 0.3911, 0.7023], ["O", 0.529, 0.1813, 0.7351], ["O", 0.2529, 0.7105, 0.8582], ["O", 0.4564, 0.688, 0.8207], ["O", 0.9667, 0.8115, 0.9035], ["O", 0.7083, 0.3831, 0.7827], ["O", 0.709, 0.8817, 0.6789], ["Ta", 0.3704, 0.4796, 0.7078], ["O", 0.5947, 0.3874, 0.8401], ["O", 0.3427, 0.005, 0.9042], ["Ta", 0.6399, 0.4695, 0.9337], ["Ta", 0.4527, 0.7835, 0.858], ["O", 0.1669, 0.1144, 0.767], ["O", 0.1449, 0.317, 0.9573], ["O", 0.0168, 0.0271, 0.9569], ["Lu", 0.9903, 0.6713, 0.94], ["O", 0.8278, 0.1944, 0.9603], ["O", 0.5641, 0.769, 0.7676], ["Lu", 0.4966, 0.5217, 0.8399], ["O", 0.9766, 0.546, 0.8099], ["O", 0.804, 0.6393, 0.9609], ["O", 0.6974, 0.0281, 0.729], ["O", 0.5142, 0.5218, 0.956], ["O", 0.6458, 0.3402, 0.9599], ["O", 0.6051, 0.5441, 0.7941], ["O", 0.1015, 0.9452, 0.7207], ["O", 0.8147, 0.5207, 0.9112], ["O", 0.9235, 0.202, 0.7868], ["Lu", 0.5174, 0.3503, 0.7574], ["O", 0.1212, 0.4297, 0.8423], ["O", 0.8511, 0.5104, 0.856], ["O", 0.4817, 0.0052, 0.9583], ["O", 0.3095, 0.186, 0.9573], ["Lu", 0.5192, 0.6862, 0.9263], ["O", 0.4539, 0.9095, 0.8255], ["O", 0.4158, 0.216, 0.7952], ["O", 0.5476, 0.0096, 0.7743], ["Ta", 0.1259, 0.2736, 0.8566], ["Ta", 0.3333, 0.8575, 0.934], ["O", 0.2372, 0.7097, 0.789], ["Ta", 0.0634, 0.567, 0.8546], ["Ta", 0.1623, 0.9123, 0.8836], ["O", 0.8231, 0.7827, 0.7321], ["Ta", 0.7516, 0.1196, 0.8624], ["O", 0.3313, 0.3015, 0.7287], ["O", 0.4537, 0.6264, 0.8772], ["O", 0.0079, 0.5083, 0.96], ["O", 0.1199, 0.7705, 0.6819], ["Ta", 0.2396, 0.0908, 0.8069], ["O", 0.2702, 0.0351, 0.8484], ["O", 0.8622, 0.741, 0.6742], ["Lu", 0.7371, 0.2064, 0.7799], ["O", 0.6559, 0.8628, 0.9543], ["O", 0.678, 0.6428, 0.9045], ["O", 0.8378, 0.5498, 0.7153], ["O", 0.0923, 0.1262, 0.819], ["O", 0.2851, 0.1265, 0.68], ["O", 0.1835, 0.839, 0.9619], ["O", 0.0661, 0.6935, 0.7419], ["O", 0.5074, 0.5104, 0.6782], ["O", 0.9336, 0.1444, 0.8531], ["O", 0.0168, 0.4848, 0.6816], ["O", 0.9793, 0.1056, 0.7328], ["Lu", 0.6707, 0.0519, 0.9315], ["O", 0.0311, 0.4934, 0.8925], ["O", 0.168, 0.7613, 0.9081], ["O", 0.6528, 0.9218, 0.8624], ["O", 0.1553, 0.8995, 0.7951], ["O", 0.8281, 0.9013, 0.7839], ["Ta", 0.4374, 0.8194, 0.7876], ["O", 0.3722, 0.8393, 0.7388], ["Ta", 0.1711, 0.133, 0.7098], ["Ta", 0.6897, 0.7031, 0.7643], ["O", 0.3395, 0.6253, 0.6802], ["O", 0.0415, 0.7519, 0.856], ["O", 0.2054, 0.3273, 0.6841], ["O", 0.4648, 0.8417, 0.9059], ["O", 0.6094, 0.1321, 0.8866], ["Ta", 0.0629, 0.7107, 0.7838], ["O", 0.5526, 0.5538, 0.7376], ["O", 0.4907, 0.9902, 0.683], ["O", 0.843, 0.1788, 0.9023], ["O", 0.844, 0.1875, 0.6786], ["Ta", 0.9589, 0.7532, 0.7088], ["O", 0.6793, 0.3119, 0.6788], ["O", 0.004, 0.0513, 0.6789], ["O", 0.3443, 0.7026, 0.9553], ["Lu", 0.9924, 0.3475, 0.9296], ["Ta", 0.1599, 0.1685, 0.9353], ["Ta", 0.8305, 0.6565, 0.8797], ["O", 0.8651, 0.6751, 0.786], ["Ta", 0.7589, 0.5071, 0.8158], ["O", 0.8432, 0.3084, 0.7374], ["Ta", 0.5185, 0.0141, 0.725], ["Lu", 0.4804, 0.2068, 0.8705], ["O", 0.7333, 0.2123, 0.8292], ["Ta", 0.9776, 0.0777, 0.7781], ["Lu", 0.2181, 0.6662, 0.7115]]}, "structure_after_r2scan": {"lattice_angstrom": [[9.567, 5.524, 0.0], [-9.567, 5.524, 0.0], [0.0, 0.0, 43.947]], "sites_fractional": [["Ga", 0.0093, 0.5004, 0.6386], ["Ga", 0.1645, 0.8255, 0.6409], ["Ga", 0.0033, 0.0016, 0.6371], ["Ga", 0.174, 0.3306, 0.641], ["Ga", 0.34, 0.6589, 0.6392], ["Ga", 0.3313, 0.1598, 0.6387], ["Ga", 0.5037, 0.4987, 0.6373], ["Ga", 0.6716, 0.8329, 0.638], ["Ga", 0.5005, 0.9953, 0.6407], ["Ga", 0.6661, 0.3285, 0.6378], ["Ga", 0.8376, 0.6717, 0.6357], ["Ga", 0.8361, 0.1684, 0.6353], ["N", 0.1739, 0.6651, 0.6245], ["N", 0.3333, 0.9929, 0.6255], ["N", 0.1701, 0.1669, 0.6233], ["N", 0.3346, 0.4936, 0.6231], ["N", 0.5027, 0.8306, 0.625], ["N", 0.4997, 0.3276, 0.6243], ["N", 0.6687, 0.6669, 0.6228], ["N", 0.8364, 0.0007, 0.6227], ["N", 0.6651, 0.161, 0.6234], ["N", 0.8381, 0.5003, 0.6251], ["N", 0.0087, 0.838, 0.6228], ["N", 0.0077, 0.3333, 0.6242], ["Ga", 0.1682, 0.6671, 0.58], ["Ga", 0.333, 0.9984, 0.5805], ["Ga", 0.1674, 0.1677, 0.5795], ["Ga", 0.3326, 0.4988, 0.5794], ["Ga", 0.5, 0.8331, 0.5802], ["Ga", 0.4993, 0.3322, 0.5796], ["Ga", 0.6664, 0.667, 0.5788], ["Ga", 0.8337, 0.9997, 0.5788], ["Ga", 0.6654, 0.165, 0.5792], ["Ga", 0.8343, 0.4999, 0.5797], ["Ga", 0.0025, 0.835, 0.579], ["Ga", 0.0025, 0.3339, 0.5796], ["N", 0.0, 0.5, 0.5648], ["N", 0.1667, 0.8333, 0.5648], ["N", 0.0, 0.0, 0.5648], ["N", 0.1667, 0.3333, 0.5648], ["N", 0.3333, 0.6667, 0.5648], ["N", 0.3333, 0.1667, 0.5648], ["N", 0.5, 0.5, 0.5648], ["N", 0.6667, 0.8333, 0.5648], ["N", 0.5, 0.0, 0.5648], ["N", 0.6667, 0.3333, 0.5648], ["N", 0.8333, 0.6667, 0.5648], ["N", 0.8333, 0.1667, 0.5648], ["Ga", 0.0, 0.5, 0.5202], ["Ga", 0.1667, 0.8333, 0.5202], ["Ga", 0.0, 0.0, 0.5202], ["Ga", 0.1667, 0.3333, 0.5202], ["Ga", 0.3333, 0.6667, 0.5202], ["Ga", 0.3333, 0.1667, 0.5202], ["Ga", 0.5, 0.5, 0.5202], ["Ga", 0.6667, 0.8333, 0.5202], ["Ga", 0.5, 0.0, 0.5202], ["Ga", 0.6667, 0.3333, 0.5202], ["Ga", 0.8333, 0.6667, 0.5202], ["Ga", 0.8333, 0.1667, 0.5202], ["N", 0.1667, 0.6667, 0.5057], ["N", 0.3333, 1.0, 0.5057], ["N", 0.1667, 0.1667, 0.5057], ["N", 0.3333, 0.5, 0.5057], ["N", 0.5, 0.8333, 0.5057], ["N", 0.5, 0.3333, 0.5057], ["N", 0.6667, 0.6667, 0.5057], ["N", 0.8333, 1.0, 0.5057], ["N", 0.6667, 0.1667, 0.5057], ["N", 0.8333, 0.5, 0.5057], ["N", 0.0, 0.8333, 0.5057], ["N", 1.0, 0.3333, 0.5057], ["Ga", 0.1667, 0.6667, 0.4611], ["Ga", 0.3333, 1.0, 0.4611], ["Ga", 0.1667, 0.1667, 0.4611], ["Ga", 0.3333, 0.5, 0.4611], ["Ga", 0.5, 0.8333, 0.4611], ["Ga", 0.5, 0.3333, 0.4611], ["Ga", 0.6667, 0.6667, 0.4611], ["Ga", 0.8333, 1.0, 0.4611], ["Ga", 0.6667, 0.1667, 0.4611], ["Ga", 0.8333, 0.5, 0.4611], ["Ga", 0.0, 0.8333, 0.4611], ["Ga", 1.0, 0.3333, 0.4611], ["N", 0.0, 0.5, 0.4466], ["N", 0.1667, 0.8333, 0.4466], ["N", 0.0, 0.0, 0.4466], ["N", 0.1667, 0.3333, 0.4466], ["N", 0.3333, 0.6667, 0.4466], ["N", 0.3333, 0.1667, 0.4466], ["N", 0.5, 0.5, 0.4466], ["N", 0.6667, 0.8333, 0.4466], ["N", 0.5, 0.0, 0.4466], ["N", 0.6667, 0.3333, 0.4466], ["N", 0.8333, 0.6667, 0.4466], ["N", 0.8333, 0.1667, 0.4466], ["Ga", 0.0, 0.5, 0.4021], ["Ga", 0.1667, 0.8333, 0.4021], ["Ga", 0.0, 0.0, 0.4021], ["Ga", 0.1667, 0.3333, 0.4021], ["Ga", 0.3333, 0.6667, 0.4021], ["Ga", 0.3333, 0.1667, 0.4021], ["Ga", 0.5, 0.5, 0.4021], ["Ga", 0.6667, 0.8333, 0.4021], ["Ga", 0.5, 0.0, 0.4021], ["Ga", 0.6667, 0.3333, 0.4021], ["Ga", 0.8333, 0.6667, 0.4021], ["Ga", 0.8333, 0.1667, 0.4021], ["N", 0.1667, 0.6667, 0.3875], ["N", 0.3333, 1.0, 0.3875], ["N", 0.1667, 0.1667, 0.3875], ["N", 0.3333, 0.5, 0.3875], ["N", 0.5, 0.8333, 0.3875], ["N", 0.5, 0.3333, 0.3875], ["N", 0.6667, 0.6667, 0.3875], ["N", 0.8333, 1.0, 0.3875], ["N", 0.6667, 0.1667, 0.3875], ["N", 0.8333, 0.5, 0.3875], ["N", 0.0, 0.8333, 0.3875], ["N", 1.0, 0.3333, 0.3875], ["H", 0.3333, 1.0, 0.3643], ["H", 0.1667, 0.1667, 0.3643], ["H", 0.3333, 0.5, 0.3643], ["H", 0.5, 0.8333, 0.3643], ["H", 0.6667, 0.6667, 0.3643], ["H", 0.6667, 0.1667, 0.3643], ["H", 0.8333, 0.5, 0.3643], ["H", 0.0, 0.8333, 0.3643], ["H", 1.0, 0.3333, 0.3643], ["Ga", 0.9977, 0.4996, 0.0016], ["Ga", 0.1661, 0.8364, 0.0033], ["Ga", 0.9972, 0.0018, 0.9997], ["Ga", 0.1617, 0.3326, 0.0], ["Ga", 0.3299, 0.6711, 0.9981], ["Ga", 0.3309, 0.1713, 0.9997], ["Ga", 0.4981, 0.5041, 0.9991], ["Ga", 0.6641, 0.8396, 0.9962], ["Ga", 0.4959, 0.0032, 0.0008], ["Ga", 0.6648, 0.3348, 0.0012], ["Ga", 0.8239, 0.6639, 0.0014], ["Ga", 0.8312, 0.1705, 0.0008], ["N", 0.166, 0.668, 0.0154], ["N", 0.332, 0.0065, 0.0151], ["N", 0.1637, 0.1676, 0.0149], ["N", 0.3298, 0.5027, 0.0126], ["N", 0.4975, 0.8359, 0.0137], ["N", 0.4965, 0.3373, 0.0144], ["N", 0.6609, 0.6727, 0.0141], ["N", 0.8305, 0.0009, 0.0135], ["N", 0.6623, 0.1673, 0.0152], ["N", 0.831, 0.4999, 0.0159], ["N", 0.9953, 0.8339, 0.0142], ["N", 0.9988, 0.3342, 0.0156], ["Ga", 0.1672, 0.6662, 0.0594], ["Ga", 0.334, 0.0018, 0.0594], ["Ga", 0.1663, 0.1667, 0.059], ["Ga", 0.3329, 0.5007, 0.0581], ["Ga", 0.5001, 0.8333, 0.0583], ["Ga", 0.4993, 0.334, 0.0588], ["Ga", 0.6654, 0.668, 0.0585], ["Ga", 0.8323, 0.9993, 0.0583], ["Ga", 0.6661, 0.1668, 0.0593], ["Ga", 0.8332, 0.4998, 0.0596], ["Ga", 0.9989, 0.8335, 0.059], ["Ga", 0.0, 0.3333, 0.0594], ["N", 0.0, 0.5, 0.0737], ["N", 0.1667, 0.8333, 0.0737], ["N", 0.0, 0.0, 0.0737], ["N", 0.1667, 0.3333, 0.0737], ["N", 0.3333, 0.6667, 0.0737], ["N", 0.3333, 0.1667, 0.0737], ["N", 0.5, 0.5, 0.0737], ["N", 0.6667, 0.8333, 0.0737], ["N", 0.5, 0.0, 0.0737], ["N", 0.6667, 0.3333, 0.0737], ["N", 0.8333, 0.6667, 0.0737], ["N", 0.8333, 0.1667, 0.0737], ["Ga", 0.0, 0.5, 0.1182], ["Ga", 0.1667, 0.8333, 0.1182], ["Ga", 0.0, 0.0, 0.1182], ["Ga", 0.1667, 0.3333, 0.1182], ["Ga", 0.3333, 0.6667, 0.1182], ["Ga", 0.3333, 0.1667, 0.1182], ["Ga", 0.5, 0.5, 0.1182], ["Ga", 0.6667, 0.8333, 0.1182], ["Ga", 0.5, 0.0, 0.1182], ["Ga", 0.6667, 0.3333, 0.1182], ["Ga", 0.8333, 0.6667, 0.1182], ["Ga", 0.8333, 0.1667, 0.1182], ["N", 0.1667, 0.6667, 0.1328], ["N", 0.3333, 1.0, 0.1328], ["N", 0.1667, 0.1667, 0.1328], ["N", 0.3333, 0.5, 0.1328], ["N", 0.5, 0.8333, 0.1328], ["N", 0.5, 0.3333, 0.1328], ["N", 0.6667, 0.6667, 0.1328], ["N", 0.8333, 1.0, 0.1328], ["N", 0.6667, 0.1667, 0.1328], ["N", 0.8333, 0.5, 0.1328], ["N", 0.0, 0.8333, 0.1328], ["N", 1.0, 0.3333, 0.1328], ["Ga", 0.1667, 0.6667, 0.1773], ["Ga", 0.3333, 1.0, 0.1773], ["Ga", 0.1667, 0.1667, 0.1773], ["Ga", 0.3333, 0.5, 0.1773], ["Ga", 0.5, 0.8333, 0.1773], ["Ga", 0.5, 0.3333, 0.1773], ["Ga", 0.6667, 0.6667, 0.1773], ["Ga", 0.8333, 1.0, 0.1773], ["Ga", 0.6667, 0.1667, 0.1773], ["Ga", 0.8333, 0.5, 0.1773], ["Ga", 0.0, 0.8333, 0.1773], ["Ga", 1.0, 0.3333, 0.1773], ["N", 0.0, 0.5, 0.1919], ["N", 0.1667, 0.8333, 0.1919], ["N", 0.0, 0.0, 0.1919], ["N", 0.1667, 0.3333, 0.1919], ["N", 0.3333, 0.6667, 0.1919], ["N", 0.3333, 0.1667, 0.1919], ["N", 0.5, 0.5, 0.1919], ["N", 0.6667, 0.8333, 0.1919], ["N", 0.5, 0.0, 0.1919], ["N", 0.6667, 0.3333, 0.1919], ["N", 0.8333, 0.6667, 0.1919], ["N", 0.8333, 0.1667, 0.1919], ["Ga", 0.0, 0.5, 0.2364], ["Ga", 0.1667, 0.8333, 0.2364], ["Ga", 0.0, 0.0, 0.2364], ["Ga", 0.1667, 0.3333, 0.2364], ["Ga", 0.3333, 0.6667, 0.2364], ["Ga", 0.3333, 0.1667, 0.2364], ["Ga", 0.5, 0.5, 0.2364], ["Ga", 0.6667, 0.8333, 0.2364], ["Ga", 0.5, 0.0, 0.2364], ["Ga", 0.6667, 0.3333, 0.2364], ["Ga", 0.8333, 0.6667, 0.2364], ["Ga", 0.8333, 0.1667, 0.2364], ["N", 0.1667, 0.6667, 0.251], ["N", 0.3333, 1.0, 0.251], ["N", 0.1667, 0.1667, 0.251], ["N", 0.3333, 0.5, 0.251], ["N", 0.5, 0.8333, 0.251], ["N", 0.5, 0.3333, 0.251], ["N", 0.6667, 0.6667, 0.251], ["N", 0.8333, 1.0, 0.251], ["N", 0.6667, 0.1667, 0.251], ["N", 0.8333, 0.5, 0.251], ["N", 0.0, 0.8333, 0.251], ["N", 1.0, 0.3333, 0.251], ["H", 0.3333, 1.0, 0.2742], ["H", 0.1667, 0.1667, 0.2742], ["H", 0.3333, 0.5, 0.2742], ["H", 0.5, 0.8333, 0.2742], ["H", 0.6667, 0.6667, 0.2742], ["H", 0.6667, 0.1667, 0.2742], ["H", 0.8333, 0.5, 0.2742], ["H", 0.0, 0.8333, 0.2742], ["H", 1.0, 0.3333, 0.2742], ["O", 0.7304, 0.6472, 0.8435], ["Ta", 0.831, 0.0358, 0.7003], ["O", 0.1294, 0.2836, 0.9006], ["O", 0.5054, 0.342, 0.9056], ["O", 0.2809, 0.5334, 0.7349], ["O", 0.1429, 0.0648, 0.8972], ["O", 0.3051, 0.3044, 0.8482], ["Ta", 0.8389, 0.3802, 0.7012], ["O", 0.5223, 0.169, 0.7356], ["O", 0.244, 0.6948, 0.8579], ["O", 0.4477, 0.6745, 0.8203], ["O", 0.9607, 0.8056, 0.903], ["O", 0.6991, 0.367, 0.7827], ["O", 0.7075, 0.8799, 0.6789], ["Ta", 0.3702, 0.4736, 0.7077], ["O", 0.5862, 0.3739, 0.8402], ["O", 0.3354, 0.9983, 0.9045], ["Ta", 0.6348, 0.4641, 0.9336], ["Ta", 0.4447, 0.7728, 0.8576], ["O", 0.1614, 0.1026, 0.7668], ["O", 0.1419, 0.311, 0.9576], ["O", 0.0143, 0.0214, 0.957], ["Lu", 0.9859, 0.6606, 0.9391], ["O", 0.8229, 0.186, 0.96], ["O", 0.5594, 0.7552, 0.7675], ["Lu", 0.4892, 0.51, 0.84], ["O", 0.9673, 0.5308, 0.8099], ["O", 0.8032, 0.6349, 0.9607], ["O", 0.6963, 0.027, 0.7289], ["O", 0.5108, 0.5187, 0.9562], ["O", 0.6435, 0.3369, 0.96], ["O", 0.5974, 0.5294, 0.7942], ["O", 0.0982, 0.9386, 0.7197], ["O", 0.8075, 0.5117, 0.9108], ["O", 0.9227, 0.1955, 0.7863], ["Lu", 0.5105, 0.3383, 0.7579], ["O", 0.1058, 0.4095, 0.8431], ["O", 0.8433, 0.4977, 0.856], ["O", 0.4777, 0.9999, 0.958], ["O", 0.3068, 0.1805, 0.9574], ["Lu", 0.5167, 0.6814, 0.9257], ["O", 0.4405, 0.8923, 0.8247], ["O", 0.4083, 0.2018, 0.7953], ["O", 0.5436, 0.9935, 0.7739], ["Ta", 0.116, 0.2563, 0.8573], ["Ta", 0.3283, 0.8509, 0.9337], ["O", 0.2278, 0.6909, 0.7881], ["Ta", 0.0546, 0.5526, 0.8546], ["Ta", 0.1544, 0.9037, 0.8836], ["O", 0.8207, 0.7692, 0.7327], ["Ta", 0.746, 0.1103, 0.8617], ["O", 0.3266, 0.2932, 0.7283], ["O", 0.4497, 0.6177, 0.877], ["O", 0.0045, 0.5009, 0.9601], ["O", 0.1177, 0.7631, 0.6814], ["Ta", 0.2317, 0.0754, 0.8062], ["O", 0.2599, 0.0208, 0.8482], ["O", 0.8621, 0.7431, 0.674], ["Lu", 0.7331, 0.1933, 0.7789], ["O", 0.6523, 0.8588, 0.954], ["O", 0.6741, 0.6363, 0.9048], ["O", 0.8372, 0.542, 0.7122], ["O", 0.0885, 0.1166, 0.8187], ["O", 0.2813, 0.1196, 0.6792], ["O", 0.1774, 0.8303, 0.9617], ["O", 0.0579, 0.6828, 0.7416], ["O", 0.5076, 0.5065, 0.6781], ["O", 0.9249, 0.1207, 0.8543], ["O", 0.0172, 0.4787, 0.6813], ["O", 0.9757, 0.0967, 0.7326], ["Lu", 0.6654, 0.0461, 0.9309], ["O", 0.0254, 0.4881, 0.8933], ["O", 0.1643, 0.7545, 0.9077], ["O", 0.6447, 0.9124, 0.8614], ["O", 0.1474, 0.8834, 0.7947], ["O", 0.8231, 0.8915, 0.7836], ["Ta", 0.4293, 0.8023, 0.7869], ["O", 0.3644, 0.8271, 0.7388], ["Ta", 0.1674, 0.126, 0.7091], ["Ta", 0.6877, 0.6913, 0.7649], ["O", 0.3393, 0.6222, 0.6802], ["O", 0.0325, 0.7382, 0.8565], ["O", 0.2051, 0.3237, 0.6837], ["O", 0.4575, 0.8335, 0.9052], ["O", 0.6001, 0.1206, 0.8849], ["Ta", 0.0559, 0.6948, 0.7836], ["O", 0.5503, 0.5427, 0.7376], ["O", 0.4883, 0.9818, 0.683], ["O", 0.8355, 0.1762, 0.9015], ["O", 0.8431, 0.1868, 0.6786], ["Ta", 0.9565, 0.746, 0.7083], ["O", 0.6735, 0.3036, 0.6787], ["O", 0.0023, 0.0509, 0.6784], ["O", 0.3416, 0.6974, 0.9553], ["Lu", 0.9881, 0.3391, 0.9296], ["Ta", 0.1571, 0.1625, 0.9354], ["Ta", 0.8261, 0.6474, 0.8791], ["O", 0.8558, 0.6601, 0.7863], ["Ta", 0.7505, 0.4913, 0.8158], ["O", 0.8432, 0.3079, 0.7376], ["Ta", 0.512, 0.0024, 0.7253], ["Lu", 0.4672, 0.1955, 0.871], ["O", 0.7365, 0.205, 0.8281], ["Ta", 0.973, 0.0679, 0.7782], ["Lu", 0.2102, 0.6534, 0.7115]]}, "definitions": "The barrier for holes is the channel's valence edge less the insulator's, and that for electrons is the insulator's conduction edge less the channel's. By our own rule, the glass's valence edge passes over one filled level for every 20 anions, which in oxides usually puts it 0.2 to 0.7 eV under the highest, and with nitrogen can put it further. Its conduction edge passes over up to as many empty levels that are spread over fewer than ten atoms.", "run_times": ["r²SCAN and HSE06 on the channel's crystal (4 atoms): 11 s on 16 vCPUs (Intel Xeon).", "melt, quench and vibrations of the glass with PET-MAD, 6 runs (96 atoms): 981 to 3,598 s each on 4 vCPUs (AMD EPYC, Intel Xeon).", "r²SCAN relaxation of the glass in the DFT code, 6 runs (96 atoms): 207 to 634 s each on 16 vCPUs (AMD EPYC, Intel Xeon).", "levels of the glass in the DFT code, once with HSE06 and twice with dielectric-dependent PBE0, 6 runs (96 atoms): 291 to 834 s each on 16 vCPUs (AMD EPYC, Intel Xeon).", "melt and quench of the insulator on the channel with PET-MAD, 10 runs (273 atoms): 952 to 2,759 s each on 16 vCPUs (AMD EPYC, Intel Xeon).", "r²SCAN relaxation of the stack in the DFT code, 10 runs (363 atoms): 328 to 867 s each on 16 vCPUs (Intel Xeon)."]}